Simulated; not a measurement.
{"formula": "CdBeS2", "space_group": "Pna2_1", "property": "point defect", "of": {"defect": "Li on Be's site"}, "method": {"name": "HSE06 supercell at one k-point, with the atoms held where r²SCAN left them after a search in PBEsol, and corrected for its size", "program": "VASP 6.6.1, with our DFT code for the band gap and the permittivities, and pydefect 0.10.1 for the correction", "known_error": "Only two deep acceptors' levels were checked, which were 0.06 and 0.13 eV deeper than measured; it binds localised holes less deeply than our study in r²SCAN, by up to 2 eV in the widest gaps."}, "notes": ["Charges from +1 to −1 were calculated, in a supercell of 64 atoms whose images lie 11.8 Å apart. There, at one mean-value k-point, away from Γ, VASP relaxed nine defect structures with PBEsol, and then, with r²SCAN, the best at each charge that the defect held. A relaxation stops, often at its first step in the second functional, once it is predicted to gain under 4 meV more in the first or 8 meV in the second, and that gain is counted. One that runs out of steps may have up to 50 meV left. The size correction (after Kumagai and Oba) uses a static permittivity of 8.5 to 9.1 by axis.", "This Li has no valence electron left to give once the defect's charge is −1, so at +1 the further holes are on the host's atoms. Only the nearest neighbours are listed, so longer bonds may be left out.", "The remaining notes are on the crystal's structure and ground state.", "The gap in r²SCAN is typically 20 to 30% too narrow, by our tests."], "caution": "Some of these results are doubtful; see the notes after them.", "structure": {"cell": {"a": 6.443, "b": 7.657, "c": 6.196}, "sites": [["Cd", "4a", 0.0892, 0.1223, 0], ["Be", "4a", 0.0707, 0.6257, 0.0008], ["S", "4a", 0.0502, 0.596, 0.6592], ["S", "4a", 0.1111, 0.1543, 0.5927]], "relaxed_in": "r²SCAN", "starting_structure": "a calculated one from the Alexandria database"}, "values": {"host_band_gap_eV": 3.6, "stable_charges": [1, -1], "further_charges_may_be_stable": true, "transition_levels": [{"charges": "+1/-1", "above_valence_band_eV": 0.46, "below_conduction_band_eV": 3.14}]}, "ground_state": {"method": "r²SCAN", "program": "our DFT code", "energy_above_hull_meV_per_atom": 31, "magnetic_order": "none"}, "notes_on_the_results": {"notes": ["VASP then ran HSE06 on three of the defect's structures and on the perfect cell, with the atoms held. Those are the states that were stable in r²SCAN or might become so, and the hybrid hasn't tested any other charge. The valence-band top is the perfect cell's highest level, moved by r²SCAN's step from its k-point to the true top, and the gap of 3.6 eV is HSE06's by our DFT code.", "As the Fermi level rises through the gap, the defect's charge goes from +1 to −1. (+1/−1) lies 0.46 eV above the valence-band top and 3.14 eV below the conduction-band bottom. It takes more than one electron at once, but there the charge 0 lies 0.09 eV higher, so near that a negative U isn't shown.", "Counting from the valence-band top, the study from r²SCAN's energies, in the same gap, has (+1/0) unsettled at 0.12 eV; (0/−1) at 0.66 eV. That study's energy at a charge of 0 isn't plain r²SCAN's, whose self-interaction tends to spread a carrier. The trapped hole's energy is taken from its orbital, as calculated in the same structure without that carrier.", "At a charge of −1, it has 4 S at 2.31 Å, where Be had 4 S at 2.11 to 2.14 Å. At a charge of +1, it has 4 S at 2.21 to 2.32 Å, where Be had 4 S at 2.11 to 2.14 Å, and lies 0.5 Å off the site, and 2 S atoms have moved 0.7 to 0.8 Å off their sites, and two S have formed a bond of 2.13 Å.", "With self-interaction taken out, the study in r²SCAN traps a hole 0.66 eV from the valence-band top, at a charge of 0. Methods can differ by half an eV or more on such a carrier, even on one structure.", "HSE06 often makes so wide a gap too narrow, by a few tenths of an eV or, in the widest, by over 2 eV, so levels may lie further from one edge or both than is given, and one just inside the true gap may be missed."]}, "run_times": {"this_property": ["Our DFT code, r²SCAN single point (16 atoms, 36 k-points): 12 s on 4 vCPUs (AMD EPYC).", "Our DFT code, HSE06 single point (16 atoms, 3×3×3 k-mesh): 41 s on 16 vCPUs (AMD EPYC).", "Our DFT code, r²SCAN single point with band energies (16 atoms, 64 k-points, bands at 4 k-points): 17 s on 4 vCPUs (AMD EPYC).", "Our DFT code, r²SCAN DFPT Γ-point phonons, permittivity and Born charges with their ground state (16 atoms, 36 k-points, further k-points of its own for the field's response): 2.8 min on 4 vCPUs (Intel Xeon 6975P-C).", "pydefect, finite-size charge corrections, 18 runs: 2 to 3 s each on 4 vCPUs, summing to 44 s.", "Its runs, timed or not, include those on the perfect crystal, and the semilocal search for the defect's structures."]}}